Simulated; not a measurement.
{"formula": "Bi14O16(SeO4)5", "space_group": "C2", "property": "point defect", "of": {"defect": "interstitial Bi"}, "method": {"name": "HSE06 supercell at one k-point, with the atoms held where r²SCAN left them after a search in PBEsol, and corrected for its size", "program": "VASP 6.6.1, with our DFT code for the band gap and the permittivities, and pydefect 0.10.1 for the correction", "known_error": "This sort of defect wasn't checked systematically, but donors' levels deeper than 0.1 eV were 0.3 eV from measured ones on average, and anion vacancies' 0.5 eV."}, "notes": ["Charges from +3 to +1 were calculated, in a supercell of 110 atoms whose images lie 10.1 Å apart. There, at one mean-value k-point, away from Γ, VASP relaxed twelve defect structures with PBEsol, and then, with r²SCAN, the best at each charge that the defect held. A relaxation stops, often at its first step in the second functional, once it is predicted to gain under 4 meV more in the first or 8 meV in the second, and that gain is counted. One that runs out of steps may have up to 50 meV left. The size correction (after Kumagai and Oba) uses a static permittivity of 22 to 47 by axis.", "The search stops at a charge of +3, though the defect has more electrons to lose. So a level may be missing where the Fermi level is low.", "Only its likeliest places were calculated, so a lower one may have been missed. Only the nearest neighbours are listed, so longer bonds may be left out.", "In such a compound of Bi, HSE06's gap may be too wide as well as too narrow, and the levels' depths err with it.", "The remaining notes are on the crystal's structure and ground state.", "With spin–orbit coupling a gap in r²SCAN is usually too narrow, so it needn't be nearer the real one than the gap without."], "caution": "The crystal's structure or ground state is in some doubt; see the notes after the results.", "structure": {"cell": {"a": 35.095, "b": 5.72, "c": 8.316, "beta": 101.44}, "sites": [["Bi", "4c", 0.0262, 0.0028, 0.3217], ["Bi", "4c", 0.0513, 0.499, 0.6129], ["Bi", "4c", 0.1021, 0.4945, 0.2621], ["Bi", "4c", 0.1314, 0.9895, 0.5538], ["Bi", "4c", 0.1788, 0.0031, 0.2172], ["Bi", "4c", 0.2107, 0.5707, 0.5323], ["Bi", "4c", 0.2441, 0, 0.8178], ["Se", "2a", 0, 0.4949, 0], ["Se", "4c", 0.0796, 0.0038, 0.938], ["Se", "4c", 0.1682, 0.5238, 0.893], ["O", "2b", 0, 0.2317, 0.5], ["O", "2b", 0, 0.7249, 0.5], ["O", "4c", 0.0132, 0.3366, 0.8538], ["O", "4c", 0.0356, 0.6575, 0.1016], ["O", "4c", 0.0443, 0.8658, 0.8116], ["O", "4c", 0.0669, 0.1319, 0.0991], ["O", "4c", 0.0732, 0.2731, 0.4307], ["O", "4c", 0.0778, 0.7592, 0.4444], ["O", "4c", 0.0967, 0.1939, 0.823], ["O", "4c", 0.1139, 0.8183, 0.0203], ["O", "4c", 0.1344, 0.5819, 0.7304], ["O", "4c", 0.1479, 0.2227, 0.3695], ["O", "4c", 0.1519, 0.7395, 0.3828], ["O", "4c", 0.1575, 0.4089, 0.0602], ["O", "4c", 0.1938, 0.7643, 0.9525], ["O", "4c", 0.1997, 0.9244, 0.6181], ["O", "4c", 0.1992, 0.3426, 0.8296], ["O", "4c", 0.2295, 0.7376, 0.3308], ["O", "4c", 0.232, 0.2197, 0.3066]], "relaxed_in": "r²SCAN", "starting_structure": "a guess, made by putting other elements into another crystal's structure, and relaxing or resizing it with learned potentials"}, "values": {"host_band_gap_eV": 3.86, "stable_charges": null, "transition_levels": [{"charges": "+3/+1", "above_valence_band_eV": 2.43, "below_conduction_band_eV": 1.43}, {"charges": "+1/0", "above_valence_band_eV": null, "below_conduction_band_eV": null}]}, "ground_state": {"method": "r²SCAN", "program": "our DFT code", "energy_above_hull_meV_per_atom": 0, "magnetic_order": "none"}, "notes_on_the_results": {"notes": ["VASP then ran HSE06 on three of the defect's structures and on the perfect cell, with the atoms held. Those are the states that were stable in r²SCAN or might become so, and the hybrid hasn't tested any other charge. The valence-band top is the perfect cell's highest level, moved by r²SCAN's step from its k-point to the true top, and the gap of 3.9 eV is HSE06's by our DFT code. These values leave out spin–orbit coupling, which narrows the ground state's gap by 0.38 eV.", "The study in r²SCAN has these doubts. A separate search, for the crystal's doping limits, found this defect lower, with a formation energy at the valence-band top of −2.55 eV at a charge of +5. So which charges are stable isn't settled, nor is any level or energy that this undercuts. No charge more negative than +1 was calculated. The defect may rearrange again to take more carriers, so which of those are stable isn't known. The hybrid ran only on its structures, so a level beside a charge of +5 and 0 isn't settled here either.", "As the Fermi level rises through the gap, the defect's charge seems to go from +3 to +1, then 0. (+3/+1) lies 2.43 eV above the valence-band top and 1.43 eV below the conduction-band bottom. It takes more than one electron at once (negative U), and there the charge +2 lies 0.29 eV higher. (+1/0) isn't settled: at a charge of 0, its electron might trap itself in so polar a crystal, and no distortion that would trap it was calculated. It isn't known whether the defect can turn negative.", "Counting from the valence-band top, the study from r²SCAN's energies, in the same gap, has (+3/+1) at 2.22 eV; (+1/0) not settled. Not all of that study's levels are settled.", "At a charge of +3, it has 8 O at 2.44 to 2.51 Å. At a charge of +1, it has 5 O at 2.17 to 2.44 Å, and one O atom has moved 1.2 Å off its site.", "The remaining notes are on the crystal's structure and ground state.", "The ground state's band edges weren't searched for again with spin–orbit coupling, so its gap with that may be too wide.", "Without spin–orbit coupling, a wide gap in r²SCAN of an oxide of Bi is typically within about 10% of the measured edge of absorption."]}, "run_times": {"this_property": ["Our DFT code, r²SCAN single point (55 atoms, 60 k-points): 39 s on 16 vCPUs (AMD EPYC).", "Our DFT code, HSE06 single point with band energies (55 atoms, 15 k-points, bands at 3 k-points): 7.6 min on 32 vCPUs (AMD EPYC).", "Our DFT code, r²SCAN single point with band energies (55 atoms, 25 k-points, bands at 4 k-points): 28 s on 16 vCPUs (AMD EPYC).", "Our DFT code, r²SCAN DFPT Γ-point phonons, permittivity and Born charges with their ground state (55 atoms, 15 k-points, further k-points of its own for the field's response): 10 min on 16 vCPUs (AMD EPYC).", "Our DFT code, r²SCAN DFPT Γ-point phonons with their ground state (55 atoms, 60 k-points): 51 min on 16 vCPUs (AMD EPYC).", "pydefect, finite-size charge corrections, 18 runs: 2 to 3 s each on 4 vCPUs, summing to 41 s.", "Its runs, timed or not, include those on the perfect crystal, and the semilocal search for the defect's structures."]}}